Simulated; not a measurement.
{"material": "amorphous Ni₆₆Si₃₄", "nominal_atomic_percent": {"Ni": 66.0, "Si": 34.0}, "how_its_cells_were_made": "The learned potential PET-MAD-S 1.6 cooled 6 melts of about 100 atoms (starting temperature 1600 to 2100 K) at 18 to 68 K/ps, with its pressure corrected to DFT's, to 45% of their starting temperature, and then to 300 K in a few ps. VASP, in r²SCAN at one k-point, without spin, then relaxed each glass's atoms and volume at 0 K. So fast a quench leaves more disorder than a real glass has, and the composition may really crystallise or unmix.", "cell": "Number 1 of 5. One cell's values scatter about the glass's.", "atoms_in_the_cell": {"Ni": 66, "Si": 34}, "structure": {"method": "A learned potential's quench, relaxed in r²SCAN by VASP.", "cubic_cell_side_angstrom": 10.324, "positions_angstrom": {"Ni": [[8.4, 8.13, 7.25], [9.83, 3.05, 5.54], [8.4, 7.41, 3.26], [4.81, 0.41, 3.72], [7.53, 0.37, 0.26], [7.27, 0.38, 4.47], [4.77, 2.25, 1.84], [5.38, 5.29, 4.86], [2.06, 5.0, 2.68], [6.37, 4.0, 8.81], [8.36, 3.64, 7.47], [6.13, 8.5, 3.58], [9.75, 8.39, 1.51], [4.06, 5.68, 6.98], [6.02, 4.99, 1.03], [3.16, 0.41, 1.71], [8.58, 8.34, 9.73], [7.63, 4.29, 5.07], [3.31, 8.32, 1.07], [4.8, 8.25, 9.53], [1.04, 8.81, 10.01], [2.26, 4.53, 10.22], [1.42, 6.9, 1.3], [0.16, 6.55, 7.78], [2.07, 0.17, 3.91], [0.73, 5.25, 4.94], [5.47, 1.8, 7.15], [3.45, 10.0, 5.81], [2.43, 6.93, 9.15], [5.76, 2.42, 4.7], [0.87, 1.23, 1.98], [4.77, 9.93, 7.83], [4.39, 7.62, 5.29], [6.03, 7.52, 7.45], [8.81, 0.31, 2.4], [10.26, 4.95, 1.26], [3.79, 3.51, 8.25], [4.15, 6.54, 3.06], [9.1, 2.29, 9.49], [5.62, 7.35, 1.34], [5.19, 1.17, 9.77], [10.2, 9.24, 3.8], [9.97, 7.38, 5.37], [7.25, 6.78, 5.37], [1.48, 2.81, 4.01], [3.85, 3.71, 3.78], [2.91, 2.04, 10.2], [1.01, 0.76, 9.17], [8.97, 0.06, 8.52], [1.44, 2.9, 8.2], [2.24, 9.39, 7.83], [8.15, 6.5, 0.91], [10.19, 4.51, 9.1], [4.59, 5.69, 9.41], [9.27, 2.64, 1.52], [9.56, 10.28, 6.03], [8.08, 2.46, 3.6], [8.21, 5.91, 8.58], [8.06, 4.71, 2.48], [1.96, 7.63, 3.94], [1.44, 1.26, 6.16], [5.36, 9.8, 1.29], [2.03, 7.13, 6.41], [7.19, 0.01, 6.9], [2.44, 3.74, 6.05], [6.88, 2.68, 0.67]], "Si": [[8.24, 4.34, 0.05], [3.83, 8.85, 3.21], [7.11, 1.73, 8.66], [9.92, 1.83, 7.45], [1.46, 9.2, 2.08], [3.24, 10.04, 9.86], [1.27, 9.18, 5.62], [6.5, 6.24, 3.15], [3.83, 7.87, 7.52], [0.77, 2.83, 0.18], [7.65, 2.09, 5.94], [3.52, 6.04, 0.99], [10.13, 1.22, 4.09], [8.14, 8.78, 5.05], [0.07, 6.5, 3.1], [6.72, 9.38, 8.9], [9.81, 0.18, 0.38], [9.97, 3.92, 3.37], [3.16, 1.32, 7.8], [4.67, 3.51, 10.29], [1.94, 5.09, 7.88], [6.55, 6.83, 9.68], [9.1, 5.51, 6.33], [6.09, 3.77, 3.0], [3.01, 5.65, 4.82], [2.59, 2.82, 2.04], [6.65, 1.05, 2.37], [4.7, 3.64, 6.21], [10.2, 6.69, 10.0], [0.11, 8.81, 7.86], [5.62, 9.52, 5.61], [7.46, 8.76, 1.58], [3.42, 1.79, 4.92], [6.53, 5.32, 6.96]]}}, "density": {"method": "The volume that VASP's r²SCAN gave after the learned potential's quench.", "known_error": "Against 31 measured amorphous metals it was 3% high on average, and its root-mean-square error in a change was 9%.", "g_per_cm3": 7.29}, "resistivity": {"method": "Calculated by the Kubo–Greenwood formula, in r²SCAN without spin, by our plane-wave PAW DFT code, at 500 eV on a shifted 3×3×3 mesh. The formula's delta function is broadened to a half-width of 0.1 eV at 1/e of its height. The conductivity is averaged over the axes. The structure is VASP's relaxed one, with no thermal motion, so the temperature enters only by the Fermi function. Spin–orbit coupling, localisation beyond the cell, and a real sample's impurities, voids and surfaces are left out.", "known_error": "It narrowly missed our bar on 93 measured amorphous metals with under 40% of Mn, Fe and Co. It was about 10% low on average, and the root-mean-square error of the logarithm was 26% (32% among films), against 53% for one constant. By a split made afterwards, the 71 that are based on transition metals give 21% against 28%, with 83% of clearly different pairs in the right order, where our bar is 85%. All ten that measure over 300 µΩ cm came out at 0.4 to 0.7 of that. Only one of the 93 held nitrogen, and none was a boride or phosphide of an early transition metal.", "cautions": ["Some of these results are doubtful; see the notes after them."], "at_300_k_microohm_cm": 126.0, "at_other_broadenings_microohm_cm": {"0.05 eV": 124.0, "0.2 eV": 139.0, "0.4 eV": 158.0}, "notes_on_the_results": {"cautions": ["In this cell, the program found no broadening at which the conductivity is level at 300 K.", "Among the checked alloys that were calculated at 100 to 200 µΩ cm, one constant did as well as this method (22%), so a small difference from another such alloy may not be real."]}}, "density_of_states": {"method": "Our sums over the same levels, in r²SCAN without spin, by our plane-wave PAW DFT code, each broadened by exp(−x²/s²) with s = 0.15 eV, and counting both spins.", "known_error": "It wasn't checked against measurements. A measured Sommerfeld coefficient is larger than the bare one, by the electrons' coupling to vibrations and spins.", "at_the_fermi_level_per_ev_and_atom": 0.47}, "run_times": ["r²SCAN ground state and Kubo–Greenwood sums in our DFT code (100 atoms): 136 s on 16 vCPUs (AMD EPYC)."]}